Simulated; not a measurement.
{"formula": "Yb(NH2)2", "space_group": "I4_1/amd", "property": "magnetic moments under pressure", "method": {"name": "r²SCAN, from cells of slightly less and more volume with the shape and atoms relaxed, at 0 K", "program": "dft", "known_error": "In our tests of r²SCAN on three strongly magnetic metals, the net moment's fall with pressure was within 12% of the measured one in two of them, but three times too small in YFe₂, and in 29 crystals whose d ln m/d ln V was 1 or more, another meta-GGA found no magnetic order in half, and typically differed by a factor of two in the rest."}, "notes": ["The values leave out spin–orbit coupling.", "The remaining notes are on the crystal's structure and ground state.", "r²SCAN binds trivalent Yb too weakly, by about 0.6 eV for each Yb atom beyond its usual error, and divalent YbCl₂ by 0.4, in our tests against measurement."], "caution": "Some of these results are doubtful; see the notes after them.", "values": {"log_moment_slope_with_log_volume": null, "hydrostatic_bulk_modulus_GPa": 41.3}, "structure": {"origin_choice": 2, "cell": {"a": 5.083, "c": 10.605}, "sites": [["Yb", "4a", 0, 0.75, 0.125], ["N", "8e", 0, 0.25, 0.1059], ["H", "16h", 0, 0.0908, 0.5845]], "relaxed_in": "r²SCAN", "starting_structure": "a measured one from the Crystallography Open Database"}, "ground_state": {"method": "r²SCAN", "program": "dft", "energy_above_hull_meV_per_atom": 15, "magnetic_order": "ferromagnetic", "kind_of_order_is_decided_in_this_method": false}, "notes_on_the_results": {"notes": ["With 2% less and more volume (steps of 0.02 in ln V), and the shape and atoms relaxed, in the same magnetic order, the pressure changes by +0.85 and −0.81 GPa, which is a bulk modulus of 41.3 GPa. Each 1% of volume changes a by 0.33% and c by 0.34%.", "The moments are too weak for a slope, at 0.019 μB per atom. From the squeezed cell to the stretched one, the integral of the spin density's size is 0.018, 0.019 and 0.019 μB per atom.", "Its elastic constants didn't settle whether the structure is mechanically stable, and these results are for it with its symmetry kept.", "The remaining notes are on the crystal's structure and ground state.", "The magnetic order is undecided, since no order with opposed spins was tried. DFT often gives a metal weak moments that the real one lacks, so this one's may not be real.", "r²SCAN puts ytterbium's filled 4f states too high, which often closes a gap, and then makes its magnetic order unreliable. In that functional the crystal's electrons nearly fill whole bands, so the real one may well be a semiconductor.", "Spin–orbit coupling takes the ground state's density of states at the Fermi level from 0.40 to 0.63 per eV per atom. So large a change may come from a sharp peak, and is then unreliable.", "Its moment on Yb probably comes from its 4f states lying too high, since divalent Yb has none."]}, "run_times": {"this_property": ["r²SCAN relaxation in a fixed cell, 7 runs (14 atoms, 600 k-points, spin-polarised): from 19 s (1 step) to 72 s (5 steps) on 16 vCPUs (AMD EPYC), summing to 5.9 min."]}}